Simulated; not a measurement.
{"formula": "AgAuIn2Se4", "space_group": "I-42m", "property": "relaxed structure and formation energy", "method": {"name": "r²SCAN+rVV10", "program": "dft", "known_error": "On compounds with a large volume per atom in our tests, it missed measured formation enthalpies by 0.06 eV per atom and volumes by 1.7% on average. Its competing phases and elements may have used any of our builds. Put on one zero, their energies agreed within 0.13 meV per atom in nine of ten, but about one magnetic run in fifty ended in another state."}, "notes": ["A learned potential took the relaxation's first steps, and DFT finished it. No distortion of lower symmetry was looked for, except any that an order of spins or orbitals brings, so the crystal may be unstable against one.", "The values with spin–orbit coupling rest on a further run, with no atom moved. All the others leave it out.", "The hull is built from a list of measured and predicted phases of these elements, in the same method. Most of those were relaxed by a learned potential and then loosely by DFT, which in a few left the potential's cell as it was.", "In our tests the cohesive energies of 22 transition metals missed by 0.4 eV per atom on average, and a compound carries its elements' errors in proportion.", "The formation energy is relative to fcc Ag, fcc Au, fcc In and trigonal Se.", "Our list of phases has no other structure of this formula, so none was compared.", "r²SCAN+rVV10 puts Cu's and Ag's filled d levels too high, so such a compound's gap is typically 0.6 to 1.1 eV too narrow, and can close."], "caution": "Some of these results are doubtful; see the notes after them.", "structure": {"cell": {"a": 5.95, "c": 12.369}, "sites": [["Ag", "2a", 0, 0, 0], ["Au", "2b", 0, 0, 0.5], ["In", "4d", 0, 0.5, 0.25], ["Se", "8i", 0.2481, 0.2481, 0.3755]], "relaxed_in": "r²SCAN+rVV10", "before_relaxation": {"source": "a calculated one from the Alexandria database", "space_group": "I-42m", "cell": {"a": 6.068, "c": 12.486}, "sites": [["Ag", "2a", 0, 0, 0], ["Au", "2b", 0, 0, 0.5], ["In", "4d", 0, 0.5, 0.25], ["Se", "8i", 0.2479, 0.2479, 0.3762]]}}, "values": {"formation_energy_eV_per_atom": -0.406, "energy_above_hull_meV_per_atom": 68, "cohesive_energy_eV_per_atom": 3.29, "band_gap_eV": 0.0, "states_at_fermi_level_per_eV_per_atom": 0.007, "unenhanced_sommerfeld_coefficient_mJ_per_K2_per_mol_of_atoms": 0.016, "density_g_per_cm3": 6.45, "volume_Å3_per_atom": 27.36, "magnetic_order": "none", "formation_energy_with_spin_orbit_eV_per_atom": -0.4, "band_gap_with_spin_orbit_eV": 0.0, "states_at_fermi_level_with_spin_orbit_per_eV_per_atom": 0.0, "dimensions_of_bonding": 3, "is_polar": false, "nearest_neighbours_Å": {"Au–Se": 2.59, "In–Se": 2.61, "Ag–Se": 2.62}, "neighbours": {"Ag": "4 Se at 2.62 Å [AgSe₄ tetrahedron]", "Au": "4 Se at 2.59 Å [AuSe₄ tetrahedron]", "In": "4 Se at 2.61 Å [InSe₄ tetrahedron]", "Se": "1 Au at 2.59 Å, 2 In at 2.61 Å and 1 Ag at 2.62 Å"}, "lowest_mixture_of_other_formulas": [{"formula": "AgIn3Se5", "space_group": "P1", "share_of_atoms": 0.643, "formation_energy_eV_per_atom": -0.6, "structure_is_by_analogy": true}, {"formula": "AuSe", "space_group": "C2/m", "share_of_atoms": 0.143, "formation_energy_eV_per_atom": -0.088, "structure_is_from": "the Materials Project"}, {"formula": "AgInSe2", "space_group": "I-42d", "share_of_atoms": 0.143, "formation_energy_eV_per_atom": -0.499, "structure_is_from": "the Materials Project"}, {"formula": "AgAu3", "space_group": "Pm-3m", "share_of_atoms": 0.071, "formation_energy_eV_per_atom": -0.059, "structure_is_from": "the Materials Project"}], "energy_above_that_mixture_meV_per_atom": 68}, "notes_on_the_results": {"notes": ["The states at the Fermi level are averaged over about 0.1 eV. The mesh of k-points doesn't resolve so few, so they and the Sommerfeld coefficient are only rough.", "Through its 4 Se, Ag shares corners with 4 Au and 8 In. Through its 4 Se, Au shares corners with 4 Ag and 8 In. Through its 4 Se, In shares corners with 4 Ag, 4 Au and 4 In (In–Se–In 107°).", "No lower state came from starting with parallel spins.", "Any gap is under 0.05 eV, as the valence and conduction bands touch or nearly do.", "With spin–orbit coupling any gap is at most 0.04 eV."]}, "run_times": {"relaxation_and_ground_state": ["The learned potential PET-MAD, first guess at the structure, which DFT may not use (8 atoms): 10 s on 4 vCPUs (Intel Xeon).", "r²SCAN+rVV10 single point, 5 runs (8 atoms): from 14 s (147 k-points, light settings) to 27 s (392 k-points) on 4 vCPUs (AMD EPYC), summing to 96 s.", "r²SCAN+rVV10 relaxation (8 atoms, 200 k-points, 5 steps): 17 s on 16 vCPUs (AMD EPYC).", "r²SCAN+rVV10 single point with band energies, 2 runs (8 atoms, 200 k-points): 15 s (bands at 112 k-points) and 21 s (bands at 301 k-points) on 16 vCPUs (AMD EPYC).", "r²SCAN+rVV10 single point with band energies, 2 runs (8 atoms, 200 k-points): 15 s (bands at 3 k-points) and 18 s (bands at 6 k-points) on 4 vCPUs (AMD EPYC).", "r²SCAN+rVV10 single point with density of states (8 atoms, 75 k-points, 600-point k-mesh for the density of states): 35 s on 4 vCPUs (AMD EPYC).", "r²SCAN+rVV10+SOC single point with density of states (8 atoms, 75 k-points, 600-point k-mesh for the density of states): 44 s on 16 vCPUs (AMD EPYC).", "r²SCAN+rVV10+SOC single point with band energies (8 atoms, 75 k-points, bands at 10 k-points): 15 s on 16 vCPUs (AMD EPYC).", "Together these used 41 vCPU-minutes."]}}